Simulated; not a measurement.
{"formula": "Sb2O3", "space_group": "Pccn", "property": "point defect", "of": {"defect": "Al on Sb's site"}, "method": {"name": "HSE06 supercell at one k-point, with the atoms held where r²SCAN left them after a search in PBEsol, and corrected for its size", "program": "VASP 6.6.1, with our DFT code for the band gap and the permittivities, and pydefect 0.10.1 for the correction", "known_error": "This sort of defect wasn't checked systematically, but donors' levels deeper than 0.1 eV were 0.3 eV from measured ones on average, and anion vacancies' 0.5 eV."}, "notes": ["VASP then ran HSE06 on four of the defect's structures and on the perfect cell, with the atoms held. Those are the states that were stable in r²SCAN or might become so, and the hybrid hasn't tested any other charge. The valence-band top is the perfect cell's highest level, moved by r²SCAN's step from its k-point to the true top, and the gap of 3.2 eV is HSE06's by our DFT code. These values leave out spin–orbit coupling, which hardly changes the ground state's gap.", "Only the nearest neighbours are listed, so longer bonds may be left out.", "The remaining notes are on the crystal's structure and ground state.", "The gap in r²SCAN is typically 20 to 30% too narrow, by our tests."], "caution": "Some of these results are doubtful; see the notes after them.", "values": {"host_band_gap_eV": 3.19, "stable_charges": [0, -2], "further_charges_may_be_stable": true, "transition_levels": [{"charges": "0/-2", "above_valence_band_eV": 2.76, "below_conduction_band_eV": 0.43}]}, "structure": {"cell": {"a": 5.029, "b": 12.519, "c": 5.438}, "sites": [["Sb", "8e", 0.0465, 0.1274, 0.1786], ["O", "4c", 0.25, 0.25, 0.5247], ["O", "8e", 0.152, 0.0592, 0.8567]], "relaxed_in": "r²SCAN", "starting_structure": "a measured one from the Crystallography Open Database"}, "ground_state": {"method": "r²SCAN", "program": "our DFT code", "energy_above_hull_meV_per_atom": 0, "magnetic_order": "none"}, "notes_on_the_results": {"notes": ["Charges from 0 to −2 were calculated, in a supercell of 80 atoms whose images lie 10.9 Å apart. There, at one mean-value k-point, away from Γ, VASP relaxed eight defect structures with PBEsol, and then, with r²SCAN, the best at each charge that the defect held. A relaxation stops, often at its first step in the second functional, once it is predicted to gain under 4 meV more in the first or 8 meV in the second, and that gain is counted. One that runs out of steps may have up to 50 meV left. The size correction (after Kumagai and Oba) uses a static permittivity taken as 13 to over 200 by axis. In our DFT code's perturbation theory with r²SCAN a polar vibration is too near zero in frequency to fix the permittivity, and that vibration is taken as real and very soft.", "As the Fermi level rises through the gap, the defect's charge goes from 0 to −2. (0/−2) lies 2.76 eV above the valence-band top and 0.43 eV below the conduction-band bottom. It takes more than one electron at once (negative U), and there the charge −1 lies 0.54 eV higher. No positive state was found to be stable in the gap.", "Counting from the valence-band top, the study from r²SCAN's energies, in the same gap, has (0/−2) at 2.68 eV.", "At a charge of −2, it has 4 O at 1.79 to 2.05 Å, where Sb had 3 O at 1.99 to 2.03 Å, and lies 0.3 Å off the site, and one Sb atom has moved 1.1 Å towards the defect's site. At a charge of 0, it has 4 O at 1.76 to 1.89 Å, where Sb had 3 O at 1.99 to 2.03 Å, and lies 0.7 Å off the site, and one O atom has moved 1.1 Å towards the defect's site.", "No run was made at a positive charge, since the search stops where PBEsol shows no level of the defect's own for more holes, so such a state isn't ruled out.", "HSE06 often makes so wide a gap too narrow, by a few tenths of an eV or, in the widest, by over 2 eV, so levels may lie further from one edge or both than is given, and one just inside the true gap may be missed.", "Another form of this crystal is 2 meV per atom lower, so this one may be unstable to a distortion that this supercell can't hold.", "The remaining notes are on the crystal's structure and ground state.", "The crystal's relaxation moved far from the starting structure."]}, "run_times": {"this_property": ["Our DFT code, r²SCAN single point, 2 runs (20 atoms): 8 s (36 k-points) and 15 s (120 k-points) on 4 vCPUs (AMD EPYC).", "Our DFT code, HSE06 single point (20 atoms, 36 k-points): 53 s on 16 vCPUs (AMD EPYC).", "Our DFT code, r²SCAN single point with band energies (20 atoms, 64 k-points, bands at 4 k-points): 12 s on 4 vCPUs (AMD EPYC).", "Our DFT code, r²SCAN DFPT Γ-point phonons, permittivity and Born charges with their ground state (20 atoms, 48 k-points, further k-points of its own for the field's response): 69 s on 16 vCPUs (AMD EPYC).", "Our DFT code, r²SCAN DFPT Γ-point phonons with their ground state (20 atoms, 160 k-points): 1.7 min on 16 vCPUs (AMD EPYC).", "pydefect, finite-size charge corrections, 18 runs: 3 to 17 s each on 4 vCPUs, summing to 2.1 min.", "Its runs, timed or not, include those on the perfect crystal, and the semilocal search for the defect's structures."]}}